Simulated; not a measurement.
{"formula": "CaLaNi17", "space_group": "R3m", "property": "relaxed structure and formation energy", "method": {"name": "r²SCAN", "program": "dft", "known_error": "On magnetic metals in our tests, it missed measured formation enthalpies by 0.08 eV per atom and volumes by 2% on average. Its competing phases and elements may have used any of our builds. Put on one zero, their energies agreed within 0.13 meV per atom in nine of ten, but about one magnetic run in fifty ended in another state."}, "notes": ["A learned potential took the relaxation's first steps, and DFT finished it. No distortion of lower symmetry was looked for, except any that an order of spins or orbitals brings, so the crystal may be unstable against one.", "The hull is built from a list of measured and predicted phases of these elements, in the same method. Most of those were relaxed by a learned potential and then loosely by DFT, which in a few left the potential's cell as it was.", "In our tests the cohesive energies of 22 transition metals missed by 0.4 eV per atom on average, and a compound carries its elements' errors in proportion.", "The states at the Fermi level are averaged over about 0.1 eV.", "A label such as Ni1 counts that element's sites, in the structure's order.", "The formation energy is relative to fcc Ca, double hcp La and ferromagnetic fcc Ni.", "Our list of phases has no other structure of this formula, so none was compared.", "r²SCAN can give a metal moments that are too large, or that the real one lacks, and can choose the wrong order."], "values": {"formation_energy_eV_per_atom": -0.079, "energy_above_hull_meV_per_atom": 20, "cohesive_energy_eV_per_atom": 4.56, "band_gap_eV": 0.0, "states_at_fermi_level_per_eV_per_atom": 0.96, "unenhanced_sommerfeld_coefficient_mJ_per_K2_per_mol_of_atoms": 2.26, "density_g_per_cm3": 8.19, "volume_Å3_per_atom": 12.56, "magnetic_order": "ferromagnetic", "kind_of_order_is_decided_in_this_method": true, "net_moment_μB_per_formula_unit": 9.55, "dimensions_of_bonding": 3, "is_polar": true, "nearest_neighbours_Å": {"Ni–Ni": 2.34, "Ca–Ni": 2.92, "La–Ni": 2.96}, "neighbours": {"Ca": "19 Ni at 2.92 to 3.17 Å", "La": "19 Ni at 2.96 to 3.22 Å", "Ni1": "13 Ni at 2.34 to 2.66 Å and 1 La at 2.96 Å", "Ni2": "13 Ni at 2.34 to 2.66 Å and 1 Ca at 2.92 Å", "Ni3": "9 Ni at 2.37 to 2.58 Å, 1 La at 2.99 Å and 2 Ca at 3.07 and 3.17 Å [distorted icosahedron]", "Ni4": "10 Ni at 2.35 to 2.55 Å, 1 Ca at 3.16 Å and 1 La at 3.22 Å [icosahedron]", "Ni5": "9 Ni at 2.39 to 2.56 Å, 1 Ca at 3.00 Å and 2 La at 3.09 and 3.15 Å [distorted icosahedron]", "Ni6": "10 Ni at 2.35 to 2.66 Å, 1 Ca at 2.97 Å and 1 La at 2.98 Å [distorted icosahedron]"}, "shortest_distances_of_other_pairs_Å": {"Ca–La": 3.79}, "lowest_mixture_of_other_formulas": [{"formula": "Ni", "share_of_atoms": 0.447}, {"formula": "LaNi5", "space_group": "P6/mmm", "share_of_atoms": 0.316, "formation_energy_eV_per_atom": -0.235, "structure_is_from": "the Materials Project"}, {"formula": "Ca2Ni7", "space_group": "R-3m", "share_of_atoms": 0.237, "formation_energy_eV_per_atom": -0.105, "structure_is_from": "the Materials Project"}], "energy_above_that_mixture_meV_per_atom": 20}, "structure": {"cell": {"a": 8.3, "c": 12.003}, "sites": [["Ca", "3a", 0, 0, -0.0003], ["La", "3a", 0, 0, 0.3152], ["Ni", "3a", 0, 0, 0.562], ["Ni", "3a", 0, 0, 0.7568], ["Ni", "9b", 0.1643, 0.8357, 0.8364], ["Ni", "9b", 0.1677, 0.8323, 0.4933], ["Ni", "9b", 0.1687, 0.8313, 0.1474], ["Ni", "18c", 0.0007, 0.2878, 0.6594]], "relaxed_in": "r²SCAN", "before_relaxation": {"source": "a calculated one from the Alexandria database", "space_group": "R3m", "cell": {"a": 8.368, "c": 12.13}, "sites": [["Ca", "3a", 0, 0, 0], ["La", "3a", 0, 0, 0.3158], ["Ni", "3a", 0, 0, 0.5612], ["Ni", "3a", 0, 0, 0.7575], ["Ni", "9b", 0.1642, 0.8358, 0.8374], ["Ni", "9b", 0.1674, 0.8326, 0.4933], ["Ni", "9b", 0.1686, 0.8314, 0.1468], ["Ni", "18c", 0.0003, 0.2891, 0.6594]]}}, "notes_on_the_results": {"notes": ["The relaxed crystal is itself among the listed phases, one from Alexandria."]}, "run_times": {"relaxation_and_ground_state": ["The learned potential PET-OMat, first guess at the structure, which DFT may not use (19 atoms): 8 s on 4 vCPUs (Intel Xeon).", "r²SCAN single point, 4 runs: from 23 s (19 atoms, 200 k-points, light settings) to 7.3 min (38 atoms, 100 k-points, spin-polarised, light settings) on 4 vCPUs, summing to 13 min.", "r²SCAN single point (19 atoms, 200 k-points, spin-polarised, light settings): 26 s on 16 vCPUs (AMD EPYC).", "r²SCAN single point (38 atoms, 6×6×6 k-mesh, spin-polarised): 6 s on one H100 GPU.", "r²SCAN relaxation, 2 runs (spin-polarised, 5 steps): 45 s (19 atoms, 175 k-points) and 4.9 min (38 atoms, 6×6×6 k-mesh) on 16 vCPUs (AMD EPYC).", "r²SCAN relaxation, 2 runs (38 atoms, 108 k-points, spin-polarised, 5 steps): 6 s each on one H100 GPU.", "r²SCAN single point, 26 runs (spin-polarised, light settings): from 62 s (19 atoms, 200 k-points) to 22 min (38 atoms, 100 k-points) on 16 vCPUs, summing to 2.7 h.", "r²SCAN single point, 13 runs (spin-polarised, light settings): from 4.1 min to 12 min (both of those: 19 atoms, 200 k-points) on 4 vCPUs, summing to 89 min.", "r²SCAN single point, 5 runs (38 atoms, spin-polarised): from 16 s (100 k-points, light settings) to 5.8 min (6×6×6 k-mesh) on one H100 GPU, summing to 13 min.", "r²SCAN single point, 2 runs (38 atoms, 100 k-points, spin-polarised, light settings): 7.4 to 12 min each on 32 vCPUs (AMD EPYC).", "r²SCAN single point, with its SCF unconverged, 5 runs (38 atoms, 100 k-points, spin-polarised, light settings): 9.3 to 24 min each on 16 vCPUs, summing to 73 min.", "r²SCAN single point, with its SCF unconverged (38 atoms, 100 k-points, spin-polarised, light settings): 23 min on 4 vCPUs (AMD EPYC).", "r²SCAN single point with band energies (19 atoms, 400 k-points, bands at 110 k-points, spin-polarised): 6 s on one H100 GPU.", "Together these used 83 vCPU-hours and 13 min of an H100."]}}